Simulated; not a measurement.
{"formula": "Sr2Mg6Al3", "space_group": "P-62m", "property": "electric field gradients and quadrupole couplings", "method": {"name": "r²SCAN", "program": "dft", "known_error": "In our tests on 74 crystals, 83 quadrupole couplings of various elements lay typically 10% from the measured ones, and within 25% four times in five, though small ones can be far off."}, "notes": ["The gradients are for atoms at rest. Vzz is the tensor's principal value of largest size. A coupling is the size of eQVzz/h, for the isotope's tabulated quadrupole moment Q (Stone, IAEA, INDC(NDS)-0833, 2021). A site's number counts its element's sites in the structure's order."], "caution": "Some of these results are doubtful; see the notes after them.", "values": {"sites": {"Sr": {"Vzz_1e21_V_per_m2": -0.42, "asymmetry": 0.0, "isotope": "87Sr", "quadrupole_coupling_size_MHz": 3.08, "highest_NQR_line_MHz": 0.513}, "Mg1": {"Vzz_1e21_V_per_m2": -0.9, "asymmetry": 0.81, "isotope": "25Mg", "quadrupole_coupling_size_MHz": 4.34, "highest_NQR_line_MHz": 1.18}, "Mg2": {"Vzz_1e21_V_per_m2": -1.33, "asymmetry": 0.41, "isotope": "25Mg", "quadrupole_coupling_size_MHz": 6.38, "highest_NQR_line_MHz": 1.86}, "Al": {"Vzz_1e21_V_per_m2": 0.9, "asymmetry": 0.87, "Vzz_axis": "at right angles to c", "isotope": "27Al", "quadrupole_coupling_size_MHz": 3.18, "highest_NQR_line_MHz": 0.858}}}, "structure": {"cell": {"a": 8.553, "c": 4.704}, "sites": [["Sr", "2c", "1/3", "2/3", 0], ["Mg", "3f", 0.2049, 0, 0], ["Mg", "3g", 0.7186, 0, 0.5], ["Al", "3g", 0.3807, 0, 0.5]], "relaxed_in": "r²SCAN", "starting_structure": "a calculated one from the Alexandria database"}, "ground_state": {"method": "r²SCAN", "program": "dft", "energy_above_hull_meV_per_atom": 101, "magnetic_order": "none"}, "notes_on_the_results": {"notes": ["At Al, a coarser mesh of k-points changes the gradient by 17%.", "By Löwdin's projections, Al's p orbital along the axis of Vzz holds 0.99 electrons, and the two across it 1.11 each on average. These counts move charge from anions to cations, so they compare only between sites with like neighbours, and to about 0.03 electron. In our tests an imbalance of under 0.2 electron followed the gradient poorly.", "At Sr, Mg1 and Mg2, a coarser mesh of k-points may change the gradient by up to a quarter, or by 0.04 × 10²¹ V/m² where it is small.", "Where the asymmetry is near 1, Vzz's sign and axis say little."]}, "run_times": {"this_property": ["r²SCAN single point with electric field gradients (11 atoms, 896 k-points): 14 s on 16 vCPUs (AMD EPYC).", "r²SCAN single point with electric field gradients (11 atoms, 396 k-points): 20 s on 4 vCPUs (AMD EPYC).", "r²SCAN single point (11 atoms, 396 k-points): 30 s on 4 vCPUs (AMD EPYC).", "Together these used 7.1 vCPU-minutes."]}}